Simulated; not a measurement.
{"fragment": "Ru(acac)2(CO)", "formula": "RuC11H14O5", "abbreviations": {"acac": "acetylacetonate, C5H7O2"}, "face": "CsCl-type RuSi(110)", "about": "Part of a network of reactions for the thermal atomic layer deposition of RuSi on itself. The slab was cut from the crystal at rev-vdW-DF2's lattice (a = 2.931 Å), and is 6.3 Å thick, with its lowest 50% of atoms held and Ru and Si outermost. In rev-vdW-DF2 it had the lowest surface energy of 8 endings of 5 low-index faces that aren't polar, each in its smallest cell, at chemical potentials midway between those of the film's equilibria with its two neighbouring solids. In rev-vdW-DF2's tests of this slab with Cl, CO and an adatom, a finer k-mesh than the energies' moved an energy of adsorption by up to 0.03 eV (1.5%), a wider cell (where the site was the same) by 0.02 eV (1.1%), and more held layers by 0.04 eV (2.2%), where the percentages are of those energies' mean size. The film is taken to be this form of the crystal, though it may grow in another, or be amorphous.", "method": "Plane-wave PAW DFT. rev-vdW-DF2 made the structures and vibrations, from starts that learned potentials proposed, and r²SCAN+rVV10, optB88-vdW and RPBE are single points on those structures. optB88-vdW is close kin to rev-vdW-DF2, so their agreement shows little, and RPBE has no dispersion, so it binds large fragments too weakly. A star marks what is adsorbed. Each fragment is alone in its cell on a clean face, where a film that grows is crowded and rough. Energies are electronic, with no zero-point energy unless they say so. The slab is Ru56Si56, with its lowest 56 atoms held, in a cell of 1.70 nm² by 27.5 Å, with a dipole correction. Its k-mesh is 2×2 shifted for structures and 3×3 for energies, which are extrapolated from a Gaussian smearing of 0.2 eV. Each energy had a search for lower electronic states. rev-vdW-DF2's also tested for a magnet, and the other methods have spin only where it found one. Free molecules and solids were relaxed in rev-vdW-DF2 too, in cells and meshes of their own, and each method has one cutoff for them and the slab. Atoms count as bonded within 1.22 times the sum of their covalent radii plus 0.1 Å, and hollows of different stacking aren't told apart. Wavenumbers are with the slab held still, so by the reduced mass the stretch of a bond to one of its atoms is too low, by up to about half where that atom is much the lighter.", "search": "The learned potential PET-MAD relaxed 112 starts, which were made by docking it at random sites. It then tried 96 changes to the lowest. Another learned potential relaxed 144 more starts. DFT relaxed 4 of the proposed structures.", "known_errors": ["Against 9 binding energies of H, O and small molecules on Ru, Rh and Ir, derived from measurements, the mean absolute error was 0.33 eV (29% of the mean size) in rev-vdW-DF2, 0.49 (43%) in r²SCAN+rVV10, 0.33 (29%) in optB88-vdW and 0.29 (25%) in RPBE. In rev-vdW-DF2, all of them were too strong. RPBE's error is mostly that of NH₃ and two alkanes, which it binds too weakly or not at all. In rev-vdW-DF2, 7 differences between them of over 0.2 eV (0.61 on average) were 25% off, and 100% had the right sign. So rev-vdW-DF2 missed our pass mark (0.2 eV and 25%, with differences under 50% off and 85% right in sign). Trends between faces are barely tested. No measured case had a halogen, a precursor or a large ligand, or was on Mo or a compound.", "In all 26 whole reactions that were checked against tabulated enthalpies (of metal halides, carbonyls and RuO₄), all four methods put the way from the gaseous precursor to the film too far uphill, by a mean 1.6 to 1.9 eV a molecule (47% to 57% of the mean size). Their spread doesn't show this error, and how it's shared among the steps is unknown.", "A random 75 early fragments were searched again, about three times as hard and from another seed. In rev-vdW-DF2 that found a state over 0.1 eV lower (3% of a mean formation energy) in 6 of them, by at most 0.8 eV. The larger ones among them had had about 50 to 65 starts on PET-MAD, where later ones have 112."], "first_starts_that_became_something_else_on_PET-MAD": {"Ru(acac)2* + CO*": 2, "Ru(CH3C(O)CHC(CH3)OCO)(acac)*": 1, "Ru(acac)2C* + O*": 1}, "formation_energy_eV": {"reaction": "Ru(solid) + 11 CH4(g) + 5 H2O(g) → Ru(acac)2(CO)* + 20 H2(g)", "rev-vdW-DF2": 11.02, "r²SCAN+rVV10": 12.28, "optB88-vdW": 10.45, "RPBE": 15.48, "range": "5.03 eV, 41% of their mean size (1.83 eV without RPBE)", "signs": "agree"}, "in_rev-vdW-DF2": {"bonded": "Ru to 2 Ru and 1 Si; C to 1 Ru (×2)", "bonds_to_the_slab_Å": {"Ru1–Si(s)": [2.46], "Ru1–Ru(s)": [2.88, 2.9], "C22–Ru(s)": [2.37], "C30–Ru(s)": [2.15]}, "own_bonds_Å": {"C2–C6": 1.5, "Ru1–O7": 2.04, "C6–O7": 1.29, "C6–C8": 1.4, "C8–C10": 1.41, "C10–C11": 1.51, "Ru1–O15": 2.09, "C10–O15": 1.28, "C16–C20": 1.5, "Ru1–O21": 2.11, "C20–O21": 1.26, "C20–C22": 1.45, "C22–C24": 1.46, "C24–C25": 1.5, "Ru1–O29": 2.08, "C24–O29": 1.27, "Ru1–C30": 1.96, "C30–O31": 1.18}, "bader_charge_e": -0.44, "bader_charges_e": {"Ru1": 0.96, "C2": 0.01, "C6": 0.71, "O7": -1.09, "C8": -0.04, "C10": 0.77, "C11": 0.02, "O15": -1.07, "C16": 0.0, "C20": 0.81, "O21": -1.11, "C22": -0.15, "C24": 0.77, "C25": 0.01, "O29": -1.08, "C30": 0.75, "O31": -1.11}, "work_function_eV": {"clean": 5.13, "with_it": 4.13}, "d_band_centre_of_the_bonded_atoms_when_clean_eV": -1.32, "largest_move_of_a_slab_atom_Å": 0.18, "wavenumbers_cm-1": "25 43 49 58 67 75 86 89 108 117 140 143 149 166 177 188 205 214 222 226 229 248 257 262 278 295 300 396 415 424 432 445 470 504 517 534 586 594 606 642 664 668 769 841 906 922 924 937 972 987 998 1000 1006 1011 1012 1013 1172 1187 1212 1252 1334 1340 1340 1344 1373 1376 1398 1408 1411 1416 1417 1421 1426 1435 1474 1507 1518 1533 1784 2918 2926 2928 2956 2974 2991 2996 3015 3040 3044 3045 3050 3051 3111", "poses_and_their_eV_above_it_on_the_structures_mesh": [["Ru to 2 Ru and 2 Si; C to 1 Ru (×3); O to 1 Si", 0.0], ["Ru to 2 Ru and 1 Si; C to 1 Ru (×2)", 0.0], ["Ru to 1 Ru and 1 Si; C to 1 Ru (×4); O to 1 Ru; O to 1 Si", 0.16], ["Ru to 1 Ru and 1 Si; C to 1 Ru (×5); O to 1 Si; O to 1 Ru", 0.24]], "structure_Å": "Ru1 0.00 0.00 2.19; C2 -3.83 1.62 3.40; H3 -4.24 1.91 4.38; H4 -4.45 0.82 2.97; H5 -3.90 2.48 2.71; C6 -2.41 1.16 3.52; O7 -1.85 0.83 2.40; C8 -1.79 1.12 4.77; H9 -2.39 1.49 5.61; C10 -0.51 0.65 5.07; C11 0.01 0.74 6.49; H12 0.47 -0.21 6.78; H13 0.79 1.51 6.53; H14 -0.78 1.00 7.20; O15 0.31 0.13 4.25; C16 -1.35 -4.04 3.25; H17 -1.14 -4.16 4.32; H18 -1.11 -4.99 2.74; H19 -2.41 -3.81 3.12; C20 -0.50 -2.91 2.73; O21 -1.01 -1.75 2.77; C22 0.86 -3.20 2.32; H23 1.16 -4.22 2.57; C24 1.92 -2.24 2.58; C25 3.20 -2.74 3.18; H26 3.47 -3.74 2.82; H27 4.03 -2.04 2.98; H28 3.05 -2.80 4.27; O29 1.81 -0.97 2.46; C30 0.80 1.79 2.14; O31 1.21 2.61 2.89; Si(s) 0.61 -0.86 -0.03; Ru(s) 0.58 1.78 0.00; Ru(s) -1.75 0.08 -0.12; Ru(s) 0.67 -3.37 -0.03"}, "run_times": ["a search for a fragment's poses with the learned potential PET-MAD (143 atoms): 1,592 s on 16 vCPUs (AMD EPYC).", "relaxations with a learned potential, and not DFT (143 atoms): 39 s on one shared H100.", "rev-vdW-DF2 relaxation of a slab, 5 runs (112 to 143 atoms): 51 to 1,401 s each on 16 vCPUs (AMD EPYC, Intel Xeon).", "rev-vdW-DF2 single point on a slab, with a search for lower electronic states, 4 runs (112 to 143 atoms): 35 to 1,474 s each on 16 vCPUs (AMD EPYC, Intel Xeon).", "r²SCAN+rVV10 single point on a slab, with a search for lower electronic states, 2 runs (112 to 143 atoms): 280 to 351 s each on 16 vCPUs (AMD EPYC).", "optB88-vdW single point on a slab, with a search for lower electronic states, 2 runs (112 to 143 atoms): 97 to 507 s each on 16 vCPUs (AMD EPYC, Intel Xeon).", "RPBE single point on a slab, with a search for lower electronic states, 2 runs (112 to 143 atoms): 56 to 279 s each on 16 vCPUs (AMD EPYC, Intel Xeon).", "rev-vdW-DF2 force constants of an adsorbate by finite differences in the DFT code, 6 runs (143 atoms): 2,604 to 4,766 s each on 16 vCPUs (Intel Xeon)."]}